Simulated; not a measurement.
{"material": "amorphous In₂₀As₉Te₇₁", "family": "selector and phase-change alloys", "design": {"base": "Te", "second": "As", "second_percent": 9, "third": "In", "third_percent": 20, "fourth": null, "fourth_percent": 0}, "nominal_atomic_percent": {"As": 9.0, "In": 20.0, "Te": 71.0}, "method": "One cell of this glass, which learned potentials quenched from the melt and DFT then relaxed. One cell's values scatter about the glass's. The melts were cooled under a load, which was chosen to bring six trial glasses near their measured densities. So fast a quench leaves more disorder than a real glass has, and the composition may really crystallise or unmix. VASP then calculated the cells in r²SCAN+rVV10 at one k-point, without spin. A cell counts as relaxed if no force is over 0.15 eV/Å. A learned potential proposes how the ions follow a strain or a field, and directions in which it slides are pinned. That can leave one cell's modulus a fifth too high. The moduli are Voigt's averages, an upper bound. Neighbours are counted within 0.4 Å of the sum of their covalent radii but not across four-membered rings, and their means are over the atoms. The mean bond length averages each kind of bond's median. The formation energy is from the elements' crystals and molecules, whose runs had their own cutoff and k-meshes, with no correction. The electrons' responses are plain r²SCAN's. The spectrum is of independent electrons on a finer mesh, with the empty bands raised by HSE06's shift. Tauc's line is fitted where α is 100,000 to 400,000 per cm. The index is at 1550 nm, from that spectrum alone. The index leaves out the defects' absorption, below the Tauc gap or under 0.25 eV in r²SCAN. A nearly gapless cell's index can be a fifth from the others'.", "check_against_measurements": {"summary": "Against measurements on chalcogenide films and glasses, this method's mean error, and its root-mean-square error in a change, were: density 3% low and 4% (32 cases, and 1 with no value); Young's modulus 14% low and 20% (32 cases); index 7% high and 11% (18 cases); dielectric constant κ 4% high and 24% (8 cases, and 2 with no value); Tauc gap 22% low and 29% (27 cases). Over amorphous materials of all sorts, they were 1% high and 2% for 50 bond lengths, and 1% high and 13% for 53 coordination numbers. Between like materials the Tauc gap did no better than predicting no change. There were too few cases to judge dielectric constant κ. No formation energy or thermal conductivity was compared.", "properties": {"density": {"bar": "met", "least_change_taken_as_resolved": "10%"}, "Young's modulus": {"bar": "missed, with an error in a change of 20%, against a bar of 13% and 44% for predicting no change", "least_change_taken_as_resolved": "22%"}, "refractive index": {"bar": "missed, with an error in a change of 11%, against a bar of 3.5% and 22% for predicting no change", "least_change_taken_as_resolved": "13%"}, "mean bond length": {"bar": "missed, with an error in a change of 2.7% among films, against a bar of 2% and 22% for predicting no change", "least_change_taken_as_resolved": "4%"}, "mean coordination number": {"bar": "missed, with an error in a change of 13% (15% among films), against a bar of 10% and 69% for predicting no change", "least_change_taken_as_resolved": "17%"}}, "failed": {"Tauc gap, between like materials": "an error in a change of 29%, against a bar of 9% and 24% for predicting no change"}}, "atoms_in_the_cell": {"As": 9, "In": 21, "Te": 73}, "density_g_per_cm3": 5.63, "youngs_modulus_gpa": 21.32, "mean_coordination": 2.913, "mean_bond_length_angstrom": 2.839, "formation_energy_ev_per_atom": -0.1, "static_dielectric_constant": 27.901, "refractive_index": 4.054, "tauc_gap_ev": 0.835, "bulk_modulus_gpa": 17.378, "shear_modulus_gpa": 8.228, "electronic_dielectric_constant": 13.775, "hse06_gap_between_levels_at_gamma_ev": 0.856, "failures": [], "structure_from_the_learned_potential": {"cubic_cell_side_angstrom": 15.196, "positions_angstrom": {"As": [[13.529, 13.596, 12.508], [8.527, 0.902, 9.046], [12.543, 5.746, 11.123], [13.946, 1.399, 14.705], [8.807, 0.974, 13.702], [1.514, 14.142, 4.788], [6.871, 9.167, 6.783], [3.11, 5.664, 1.473], [14.243, 8.328, 8.274]], "In": [[3.344, 11.121, 6.721], [0.924, 9.058, 2.161], [4.648, 11.71, 14.908], [5.239, 8.804, 2.781], [7.059, 0.63, 2.13], [2.98, 5.434, 4.848], [11.473, 9.179, 2.416], [9.975, 4.568, 7.625], [1.084, 5.564, 9.699], [7.825, 4.032, 12.078], [10.146, 1.826, 4.503], [7.965, 10.3, 0.561], [6.392, 13.334, 8.244], [11.291, 13.188, 2.604], [2.53, 7.469, 13.463], [2.601, 2.343, 7.933], [13.608, 1.364, 3.142], [4.083, 2.022, 3.986], [9.856, 6.898, 14.213], [8.416, 7.508, 10.405], [0.26, 1.516, 11.278]], "Te": [[12.278, 13.701, 5.45], [8.921, 7.864, 1.472], [0.596, 10.992, 13.669], [0.458, 14.806, 13.748], [3.593, 5.783, 11.18], [6.194, 2.398, 5.981], [13.155, 10.181, 10.841], [11.253, 12.244, 10.761], [9.963, 12.208, 15.113], [0.17, 5.046, 4.732], [12.624, 1.263, 5.843], [6.032, 11.484, 2.227], [8.134, 10.162, 9.572], [9.605, 4.503, 4.843], [4.993, 4.588, 3.079], [6.31, 9.964, 13.505], [13.646, 12.267, 1.164], [2.834, 8.31, 4.183], [10.751, 2.282, 9.098], [3.005, 2.25, 10.822], [7.214, 7.841, 4.546], [1.583, 1.881, 5.252], [12.332, 5.926, 8.456], [6.505, 3.335, 9.775], [11.016, 0.789, 1.975], [9.073, 11.064, 12.062], [2.613, 9.929, 12.184], [7.258, 6.627, 12.837], [14.733, 3.771, 2.102], [1.8, 2.181, 1.281], [1.216, 9.825, 8.64], [0.515, 7.094, 0.222], [2.43, 13.456, 8.088], [10.591, 4.193, 14.94], [9.154, 13.726, 8.1], [4.107, 14.206, 13.834], [14.959, 13.438, 6.629], [4.339, 15.171, 2.167], [7.911, 0.133, 4.782], [14.779, 7.154, 11.436], [7.671, 3.194, 1.182], [10.106, 11.083, 3.992], [13.563, 14.931, 10.245], [6.162, 11.593, 5.97], [15.172, 3.149, 8.804], [14.064, 10.502, 3.533], [7.694, 14.134, 15.096], [12.148, 10.19, 15.004], [12.548, 6.581, 2.654], [4.537, 0.095, 7.118], [7.644, 5.938, 8.291], [4.276, 4.514, 7.226], [4.805, 7.315, 0.297], [10.968, 7.83, 11.71], [2.001, 11.377, 0.85], [15.047, 12.005, 9.779], [2.596, 11.78, 4.113], [14.341, 3.358, 13.039], [4.838, 8.211, 10.234], [0.242, 14.513, 2.494], [3.195, 13.4, 11.336], [3.038, 3.938, 14.719], [0.985, 6.843, 7.163], [11.637, 7.178, 5.394], [10.517, 3.284, 12.144], [5.37, 11.896, 10.411], [12.734, 6.113, 14.836], [5.544, 0.988, 11.141], [13.016, 9.488, 6.235], [4.396, 8.377, 7.459], [6.438, 2.306, 13.928], [8.528, 14.841, 11.419], [11.898, 15.05, 13.965]]}}, "structure_relaxed_by_dft": {"cubic_cell_side_angstrom": 15.407, "positions_angstrom": {"As": [[13.89, 13.865, 12.876], [8.697, 0.903, 9.312], [12.746, 5.838, 11.188], [14.298, 1.502, 15.021], [8.918, 1.026, 13.88], [0.675, 14.032, 6.017], [6.886, 9.301, 6.776], [3.128, 5.922, 1.627], [14.445, 8.395, 8.333]], "In": [[3.171, 11.196, 6.815], [1.159, 9.427, 2.138], [4.783, 11.939, 14.909], [5.277, 9.064, 2.728], [7.115, 0.73, 2.022], [2.539, 4.549, 5.18], [11.738, 9.421, 2.315], [10.299, 4.482, 7.778], [1.185, 5.582, 9.765], [8.051, 4.181, 12.208], [10.293, 1.675, 4.633], [8.112, 10.54, 0.437], [6.464, 13.469, 8.274], [11.345, 13.42, 2.362], [2.573, 7.599, 13.732], [2.756, 2.189, 8.097], [13.721, 1.37, 3.251], [4.205, 1.91, 3.905], [10.24, 7.17, 14.37], [8.726, 7.64, 10.489], [0.452, 1.471, 11.587]], "Te": [[12.074, 13.724, 5.313], [9.11, 8.128, 1.391], [0.615, 11.079, 13.847], [0.622, 15.111, 14.109], [3.694, 5.879, 11.314], [6.318, 2.198, 5.937], [13.513, 10.382, 10.973], [11.591, 12.444, 11.006], [10.232, 12.372, 15.157], [15.393, 5.561, 4.799], [12.763, 1.061, 5.955], [6.103, 11.738, 2.088], [8.344, 10.269, 9.577], [9.753, 4.331, 5.028], [4.762, 4.726, 3.388], [6.451, 10.128, 13.593], [13.989, 12.686, 1.308], [2.938, 8.588, 4.149], [10.985, 2.189, 9.302], [3.186, 2.224, 10.984], [7.31, 8.101, 4.493], [1.758, 1.724, 5.306], [12.719, 5.873, 8.552], [6.76, 3.476, 9.852], [11.137, 0.875, 2.003], [9.24, 11.224, 12.044], [2.645, 10.039, 12.344], [7.589, 6.815, 12.977], [14.707, 3.95, 2.333], [1.61, 2.42, 1.404], [1.281, 9.911, 8.727], [0.518, 7.406, 0.293], [2.278, 13.818, 8.184], [10.751, 4.314, 15.093], [9.216, 13.965, 8.175], [4.303, 14.468, 13.782], [14.042, 12.793, 7.282], [4.41, 15.372, 2.006], [7.915, 0.064, 4.702], [15.086, 7.086, 11.593], [7.618, 3.347, 1.159], [10.275, 11.31, 3.922], [13.986, 15.045, 10.522], [5.987, 11.658, 5.999], [0.15, 3.072, 9.012], [14.297, 10.72, 3.386], [7.88, 14.391, 15.307], [12.339, 10.398, 15.103], [12.422, 6.694, 2.753], [4.592, 15.383, 7.159], [7.991, 5.984, 8.388], [4.312, 4.43, 7.384], [4.92, 7.388, 0.304], [11.285, 8.045, 11.739], [2.141, 11.724, 0.7], [0.093, 12.211, 9.924], [2.109, 12.435, 4.541], [14.627, 3.375, 13.224], [4.975, 8.21, 10.324], [0.134, 14.736, 2.693], [3.267, 13.518, 11.4], [2.953, 4.125, 15.111], [1.075, 6.992, 7.25], [11.528, 7.407, 5.385], [10.73, 3.377, 12.371], [5.372, 12.02, 10.397], [12.933, 6.206, 15.022], [5.743, 1.077, 11.259], [13.177, 9.473, 6.26], [4.467, 8.373, 7.572], [6.588, 2.42, 14.038], [8.769, 14.993, 11.647], [12.232, 15.362, 14.225]]}}, "run_times": ["melt and quench on a learned NEP in LAMMPS, and an anneal on PET-MAD-S 1.6, 6 runs (97 to 103 atoms): 1,175 to 1,326 s each on 4 vCPUs (AMD EPYC).", "r²SCAN+rVV10 relaxation in VASP, 6 runs (97 to 103 atoms): 598 to 2,977 s each on 16 vCPUs (AMD EPYC, Intel Xeon).", "r²SCAN response to a field in VASP, 3 runs (97 to 103 atoms): 1,366 to 7,911 s each on 16 vCPUs (AMD EPYC, Intel Xeon).", "r²SCAN+rVV10 elastic constants in VASP, 6 runs (97 to 103 atoms): 883 to 1,308 s each on 16 vCPUs (AMD EPYC, Intel Xeon).", "HSE06 levels in VASP, 4 runs (97 to 103 atoms): 171 to 351 s each on 16 vCPUs (AMD EPYC, Intel Xeon).", "r²SCAN optical spectrum in VASP, 4 runs (97 to 103 atoms): 504 to 652 s each on 16 vCPUs (AMD EPYC).", "r²SCAN+rVV10 force constants in VASP, 2 runs (103 atoms): 564 to 965 s each on 16 vCPUs (AMD EPYC).", "r²SCAN response to a field in VASP, with no result: 14,255 s on 16 vCPUs (AMD EPYC)."]}